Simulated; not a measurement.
{"formula": "LaMn5Si3", "space_group": "Cmcm", "property": "Bader charges", "method": {"name": "r²SCAN, with Bader's analysis of the density", "program": "our DFT code", "known_error": "In our tests on over 100 crystals, our DFT code's and VASP's mean charges of an element differed by 0.01 e in the median, and by about 0.3 e at most, in perchlorates, where our DFT code's match a calculation with all the electrons."}, "notes": ["Sites are numbered by element in the order of the structure's list, and are given only where an element's atoms differ by 0.05 e or more.", "A Bader charge is not an oxidation state: in a salt it's usually smaller, and in an alloy it also counts how the atoms share the space.", "Our own script averages the atoms' charges, and gives any maximum of the density on a bond between two like atoms of a non-metal or metalloid to those atoms.", "Electrons between the atoms, as in an electride, count as an atom's unless the density has a maximum there.", "The remaining notes are on the crystal's structure and ground state.", "r²SCAN can give a metal moments that are too large, or that the real one lacks, and can choose the wrong order.", "r²SCAN's large moments on Mn made several metals' volumes over 5% too large in our tests."], "caution": "The crystal's structure or ground state is in some doubt; see the notes after the results.", "structure": {"cell": {"a": 3.933, "b": 12.745, "c": 11.958}, "sites": [["La", "4c", 0, 0.1658, 0.25], ["Mn", "4a", 0, 0, 0], ["Mn", "8f", 0, 0.194, 0.5547], ["Mn", "8f", 0, 0.4432, 0.1459], ["Si", "4c", 0, 0.8712, 0.25], ["Si", "8f", 0, 0.3827, 0.5514]], "relaxed_in": "r²SCAN", "starting_structure": "a calculated one from the Alexandria database"}, "values": {"mean_charges_e": {"La": 1.57, "Mn": 0.32, "Si": -1.05}, "charges_of_unlike_sites_e": {"Mn1": 0.37, "Mn2": 0.31, "Mn3": 0.3}, "mean_basin_volumes_Å3": {"La": 22.3, "Mn": 13.5, "Si": 20.1}}, "ground_state": {"method": "r²SCAN", "program": "our DFT code", "energy_above_hull_meV_per_atom": 65, "magnetic_order": "antiferromagnetic"}, "notes_on_the_results": {"notes": ["The remaining notes are on the crystal's structure and ground state.", "Against the structure on which the magnetic orders were first compared, the lowest one's relaxation strains the crystal by up to 2.2% and shifts atoms by up to 0.13 Å."]}, "run_times": {"this_property": ["Our DFT code, r²SCAN single point with Bader charges (36 atoms, 162 k-points, spin-polarised): 3.7 min on 16 vCPUs (Intel Xeon)."]}}